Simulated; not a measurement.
{"formula": "LiInSn", "space_group": "F-43m", "property": "vacancy", "of": {"defect": "Sn vacancy", "charge": 0}, "method": {"name": "r²SCAN supercell, relaxed in a fixed cell", "program": "dft", "known_error": "In 25 pure metals the vacancy's energy was 0.3 eV from the measured one on average and up to 1.1 eV off; no alloy or metallic compound was checked, and of magnetic compounds only two oxides, whose O vacancies were 0.3 and 0.9 eV too high."}, "notes": ["The values leave out spin–orbit coupling.", "The remaining notes are on the crystal's structure and ground state.", "A real form can lie above another if it is made at high pressure or temperature. DFT can also misrank two forms, as r²SCAN puts rutile above anatase, and hcp Co above bcc."], "caution": "The crystal's structure or ground state is in some doubt; see the notes after the results.", "values": {"formation_energy_with_its_atom_put_in_its_element_eV": null, "element_as": null, "change_of_net_moment_muB": null}, "structure": {"cell": {"a": 6.713}, "sites": [["Li", "4a", 0, 0, 0], ["In", "4c", 0.25, 0.25, 0.25], ["Sn", "4b", 0.5, 0.5, 0.5]], "relaxed_in": "r²SCAN", "starting_structure": "a measured one from the Crystallography Open Database"}, "ground_state": {"method": "r²SCAN", "program": "dft", "energy_above_hull_meV_per_atom": 36, "magnetic_order": "none"}, "notes_on_the_results": {"notes": ["Its energy isn't settled. Of the 25 atoms over 5.6 Å away, it moves 4 by more than the 0.5 Å that is allowed. The largest such move is Li's 0.51 Å, so the supercell may be too small for it, or the crystal unstable. It seems to shift the Fermi level of so small a supercell, which can make its energy far too high. In a supercell of 48 atoms that repeats every 11.6 Å, the calculation gave 1.53 eV for the vacancy, against grey Sn (space group Fd-3m). A lone vacancy's energy in this crystal may be very different, so nothing here counts as a value. A learned potential (PET-OMat) gave DFT its first guess.", "The remaining notes are on the crystal's structure and ground state.", "The crystal lies 36 meV per atom above another structure of this formula, one from the Materials Project in space group F-43m too but with its atoms arranged differently.", "The ground state's bands, in r²SCAN, touch or overlap only slightly, and that functional can close a real gap."]}, "run_times": {"this_property": ["The learned potential PET-OMat, relaxations of a supercell with a vacancy (47 atoms, 1 defect position): 36 s on 16 vCPUs (AMD EPYC).", "r²SCAN relaxation in a fixed cell, 3 runs (3×3×3 k-mesh): from 22 s (47 atoms, 4 steps) to 28 s (47 atoms, 7 steps) on 16 vCPUs (Intel Xeon), summing to 75 s.", "r²SCAN single point, 2 runs (3 atoms): 6 s (2,000 k-points) and 8 s (432 k-points) on 4 vCPUs (Intel Xeon).", "r²SCAN single point, 2 runs (47 atoms): 18 s (3×3×3 k-mesh) and 64 s (5×5×5 k-mesh) on 16 vCPUs (Intel Xeon).", "Together these used 52 vCPU-minutes.", "Its runs, timed or not, include those on the perfect crystal, but not any shared ones behind its element's energy."]}}